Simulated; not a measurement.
{"formula": "GaPuCl5", "space_group": "C2/c", "property": "band gap", "method": {"name": "HSE06, without phonons or spin–orbit coupling", "program": "dft", "known_error": "We have no test on such magnets, and in our tests on four magnetic dioxides of actinides HSE06 missed the measured gap by 0.3 eV on average."}, "notes": ["Whether the gap is direct is judged in the zone of the magnetic cell, which is twice as large as the crystal's primitive cell and folds its bands.", "HSE06 with spin–orbit coupling isn't set up here for magnets.", "Spin–orbit coupling, which is left out, splits a partly filled f shell, and may change this gap markedly.", "The remaining notes are on the crystal's structure and ground state.", "A partly filled 5f shell has several states in r²SCAN, and a calculation can end in one that is up to 0.1 eV per atom above the lowest, with another gap and another ranking of the magnetic orders.", "r²SCAN puts the filled 5f levels of plutonium too high and the empty ones too low, so the real gap may be much wider than r²SCAN's, as it was by 1.5 to 2 eV in our tests of three dioxides.", "The ground state's two gaps alone don't show whether spin–orbit coupling has inverted the bands.", "r²SCAN+rVV10 can choose the wrong magnetic order, or give one to a crystal that really has none."], "caution": "The crystal's structure or ground state is in some doubt; see the notes after the results.", "values": {"band_gap_eV": 0.87, "gap_type": "direct", "least_direct_gap_eV": 0.87, "band_gap_with_spin_orbit_eV": null}, "structure": {"cell": {"a": 11.06, "b": 8.445, "c": 10.349, "beta": 118.71}, "sites": [["Ga", "4e", 0, 0.5245, 0.25], ["Pu", "4a", 0, 0, 0], ["Cl", "4e", 0, 0.0986, 0.25], ["Cl", "8f", 0.0536, 0.307, 0.9484], ["Cl", "8f", 0.2689, 0.0714, 0.6737]], "relaxed_in": "r²SCAN+rVV10", "starting_structure": "a guess, made by putting other elements into a known structure and scaling its cell"}, "ground_state": {"method": "r²SCAN+rVV10", "program": "dft", "energy_above_hull_meV_per_atom": 245, "band_gap_eV": 0.54, "band_gap_with_spin_orbit_eV": 0.33, "magnetic_order": "antiferromagnetic", "kind_of_order_is_decided_in_this_method": false}, "notes_on_the_results": {"notes": ["The remaining notes are on the crystal's structure and ground state.", "The crystal's relaxation moved far from the starting structure.", "Started from a learned potential's guess instead, DFT relaxes the crystal into another form, with space group C2 and 26.97 Å³ per atom, which is 140 meV per atom lower, and which the energy above the hull doesn't count.", "The ground state's moments on plutonium are the spins alone, without the orbital moments that spin–orbit coupling brings. The real moments on plutonium, and their order, may be quite different, or they may vanish."]}, "run_times": {"this_property": ["HSE06 single point with band energies, 2 runs (28 atoms, 8 k-points, bands at 7 k-points, spin-polarised): 13 to 17 min each on 32 vCPUs (AMD EPYC).", "PBEsol+U single point, with its SCF unconverged (28 atoms, 6 k-points, spin-polarised): 2.3 min on 4 vCPUs (AMD EPYC).", "PBEsol+U single point, 2 runs (28 atoms, 6 k-points, spin-polarised): 19 s to 6.4 min each on 4 vCPUs (AMD EPYC).", "PBEsol+U search for the lowest filling of the orbitals (28 atoms, 6 k-points, spin-polarised, light settings): 5.5 min on 4 vCPUs (AMD EPYC).", "Together these used 17 vCPU-hours."]}}